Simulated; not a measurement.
{"formula": "Ca2MgAu6", "space_group": "P-3m1", "property": "orbital make-up of the electronic states", "method": {"name": "r²SCAN, with Löwdin's projections of the states", "program": "our DFT code", "known_error": "In our tests on 61 crystals, our DFT code and VASP agreed within 0.05 eV on a centre and 1 point on a share nine times in ten, but another choice of orbitals often changes a share by 10 to 60% of itself, and typically moves a centre by 0.1 eV, or by 0.3 for an early metal's d and 0.7 for a metal's p."}, "notes": ["Our DFT code projects the states on free atoms' orbitals, made orthogonal by Löwdin's method, and our own script averages over energy, so counts and shares are approximate.", "A shell's centre is the mean energy of the middle 80% of its filled states, over all its element's atoms, and its marks are the means around their 10% and 90% points. Its count includes its share of the bonds, so a formally empty shell has one too.", "Energies are from the Fermi level, and states are counted down to −12 eV. A shell may have gaps between its marks, so its centre is a mean and needn't be a level. Weight in a distant band can pull a mark far out, and the centre too.", "Densities of states are of both spins, and are converged to about 5%, except beside narrow peaks and in dips. Those at the Fermi level are averaged over about 0.1 eV, so beside a steep edge they take in its tail.", "The empty d shell of Ca is projected on for the shares, and not for the counts.", "The d shell of Ca is wide enough to take in part of the neighbours' states, so its weight at the Fermi level can be too high.", "These states are calculated without spin–orbit coupling, which would split Au 5d."], "caution": "Some of these results are doubtful; see the notes after them.", "structure": {"cell": {"a": 5.904, "c": 6.179}, "sites": [["Ca", "2d", "1/3", "2/3", 0.1469], ["Mg", "1a", 0, 0, 0], ["Au", "6i", 0.1748, 0.8252, 0.6825]], "relaxed_in": "r²SCAN", "starting_structure": "a calculated one from the Alexandria database"}, "values": {"filled_shells": {"Au 5d": {"electrons_per_atom": 9.8, "centre_eV": -4.6, "lower_mark_eV": -6.0, "upper_mark_eV": -3.1}}, "states_at_the_fermi_level_per_eV_per_atom": 0.31, "mean_states_per_eV_per_atom_in_ranges_from_the_fermi_level": {"−1.5 to 0 eV": 0.29, "−0.3 to 0 eV": 0.34, "0 to 0.3 eV": 0.35, "0 to 1.5 eV": 0.38}, "shares_at_the_fermi_level_percent": {"Ca 3d": 22, "Au 5d": 16, "the rest": 62}, "states_at_the_fermi_level_per_eV_per_atom_of_its_element": {"Ca 3d": 0.3, "Au 5d": 0.075}}, "ground_state": {"method": "r²SCAN", "program": "our DFT code", "energy_above_hull_meV_per_atom": 69, "magnetic_order": "none"}, "notes_on_the_results": {"notes": ["Within 1.5 eV of the Fermi level the density of states, per eV and atom and averaged over about 0.1 eV, is highest (0.51) at the upper end of that range. Within 1.5 eV of the Fermi level it is lowest (0.20) at −1.30 eV.", "The rest of the states lies in shells that aren't named, such as most elements' outer s, or in no orbital, as between the atoms. At the Fermi level it is so large that the named shells are a poor description. Most metals' empty p shells aren't projected on, so their neighbours' counts and shares take in part of that weight."]}, "run_times": {"this_property": ["Our DFT code, r²SCAN single point with density of states, 2 runs (9 atoms, 294 k-points, 1,859-point k-mesh for the density of states): 17 to 18 s each on 16 vCPUs (AMD EPYC).", "Of these, the runs added for the analysis of the shells (methods run: r²SCAN) used 4.5 vCPU-minutes.", "Of these, the runs added for the analysis of the Fermi level (methods run: r²SCAN) used 4.8 vCPU-minutes.", "A calculation may also rest on runs that weren't added for it."]}}